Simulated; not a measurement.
{"material": "amorphous Si₄₆Al₂₅Ti₂₀B₉ oxide", "family": "silicate glasses and oxynitrides", "design": {"base": "Si", "second": "Ti", "second_percent": 20, "third": "B", "third_percent": 9, "fourth": "Al", "fourth_percent": 25, "nitrogen": 0}, "nominal_atomic_percent": {"Al": 8.83, "B": 3.18, "O": 64.66, "Si": 16.25, "Ti": 7.07}, "method": "One cell of this glass, which learned potentials quenched from the melt and DFT then relaxed. One cell's values scatter about the glass's. Springs kept the hot anions from pairing. So fast a quench leaves more disorder than a real glass has, and the composition may really crystallise or unmix. VASP then calculated the cells in r²SCAN+rVV10 at one k-point, without spin. A cell counts as relaxed if no force is over 0.15 eV/Å. A learned potential proposes how the ions follow a strain or a field, and directions in which it slides are pinned. That can leave one cell's modulus a fifth too high. The moduli are Voigt's averages, an upper bound. Neighbours are counted within 1.32 times the cation's usual distance to its three nearest anions, and their means are over the cations. The mean bond length averages each kind of bond's median. The formation energy is from the elements' crystals and molecules, whose runs had their own cutoff and k-meshes, with no correction. The electrons' responses are plain r²SCAN's. The spectrum is of independent electrons on a finer mesh, with the empty bands raised by HSE06's shift. Tauc's line is fitted where α is 30,000 to 200,000 per cm, and no gap is given where it ends well below the cells' lowest transitions. The index is at 633 nm, from ε∞ in a finite field, with that spectrum's dispersion.", "check_against_measurements": {"summary": "Against measurements on dense films and bulk glasses of oxides and oxynitrides, this method's mean error, and its root-mean-square error in a change, were: density 1% low and 5% (45 cases); Young's modulus 18% low and 21% (29 cases); index 1% high and 3% (34 cases); dielectric constant κ 3% low and 37% (76 cases); Tauc gap 13% low and 23% (31 cases, and 1 with no value). Over amorphous materials of all sorts, they were 1% high and 2% for 50 bond lengths, and 1% high and 13% for 53 coordination numbers. No formation energy or thermal conductivity was compared.", "properties": {"density": {"bar": "met", "least_change_taken_as_resolved": "12%"}, "Young's modulus": {"bar": "missed, with an error in a change of 21% (23% among films), against a bar of 11% and 64% for predicting no change", "least_change_taken_as_resolved": "26%"}, "refractive index": {"bar": "missed, with an error in a change of 4.1% among films, against a bar of 3.5% and 19% for predicting no change", "least_change_taken_as_resolved": "7%"}, "dielectric constant κ": {"bar": "missed, with an error in a change of 37% (45% among films), against a bar of 15% and 90% for predicting no change", "least_change_taken_as_resolved": "57%"}, "Tauc gap": {"bar": "missed, with an error in a change of 23%, against a bar of 9% and 39% for predicting no change", "least_change_taken_as_resolved": "26%"}, "mean bond length": {"bar": "missed, with an error in a change of 2.7% among films, against a bar of 2% and 22% for predicting no change", "least_change_taken_as_resolved": "4%"}, "mean coordination number": {"bar": "missed, with an error in a change of 13% (15% among films), against a bar of 10% and 69% for predicting no change", "least_change_taken_as_resolved": "17%"}}}, "atoms_in_the_cell": {"Al": 9, "B": 3, "O": 64, "Si": 16, "Ti": 7}, "density_g_per_cm3": 2.597, "youngs_modulus_gpa": 74.019, "mean_coordination": 4.057, "mean_bond_length_angstrom": 1.695, "formation_energy_ev_per_atom": -3.021, "bulk_modulus_gpa": 57.779, "shear_modulus_gpa": 28.768, "failures": [], "structure_from_the_learned_potential": {"cubic_cell_side_angstrom": 11.017, "positions_angstrom": {"Al": [[4.287, 6.198, 10.434], [0.383, 2.353, 4.293], [7.128, 0.6, 2.04], [3.779, 8.676, 0.726], [9.514, 2.091, 6.509], [8.306, 5.97, 7.855], [2.205, 3.881, 2.427], [1.67, 8.259, 4.199], [4.119, 6.413, 2.847]], "B": [[2.322, 10.469, 7.661], [1.045, 9.636, 1.365], [6.444, 9.057, 1.738]], "O": [[9.602, 9.208, 8.238], [10.637, 2.625, 10.758], [7.134, 3.041, 10.425], [7.411, 9.95, 5.914], [1.292, 9.961, 4.252], [8.084, 7.614, 4.729], [9.147, 0.57, 7.337], [8.898, 5.377, 6.35], [7.294, 8.141, 2.301], [4.193, 9.997, 10.581], [0.582, 8.26, 9.641], [5.153, 9.553, 4.706], [9.237, 8.468, 10.73], [2.096, 6.713, 8.097], [3.407, 7.715, 4.009], [0.507, 5.237, 6.595], [2.338, 2.65, 9.168], [7.806, 2.603, 6.335], [2.636, 9.331, 8.323], [10.483, 2.797, 7.863], [3.085, 4.941, 10.187], [4.115, 6.909, 1.212], [6.077, 0.749, 9.697], [6.017, 1.605, 1.279], [0.888, 7.495, 2.882], [7.526, 5.621, 2.838], [9.016, 3.753, 2.0], [5.594, 0.831, 5.909], [5.681, 9.376, 8.146], [1.399, 7.61, 5.772], [6.92, 0.224, 3.682], [4.479, 2.575, 10.464], [1.362, 10.62, 6.759], [7.189, 10.059, 1.085], [10.824, 0.991, 5.275], [8.911, 10.99, 10.008], [8.821, 0.832, 1.565], [9.649, 6.641, 8.733], [1.986, 3.045, 4.021], [10.137, 9.443, 5.636], [5.159, 6.931, 9.004], [8.159, 5.369, 0.124], [2.994, 5.466, 5.931], [0.887, 4.931, 2.192], [3.249, 0.505, 7.99], [0.099, 2.017, 2.621], [2.453, 3.037, 0.948], [10.871, 10.026, 1.213], [5.135, 9.118, 1.837], [2.643, 2.722, 6.483], [4.902, 7.567, 6.413], [7.255, 4.946, 8.698], [7.369, 7.499, 7.417], [3.051, 7.701, 10.316], [10.255, 3.35, 5.256], [5.624, 6.93, 3.929], [2.272, 9.379, 1.437], [3.538, 4.821, 3.223], [5.107, 3.579, 5.273], [4.855, 2.595, 7.894], [9.785, 6.372, 1.825], [5.621, 5.154, 10.9], [0.176, 0.388, 9.037], [10.47, 5.756, 4.252]], "Si": [[6.266, 10.703, 5.016], [1.733, 6.285, 6.589], [9.712, 10.833, 8.586], [10.018, 8.027, 9.368], [4.761, 8.023, 4.897], [7.244, 7.053, 3.48], [10.249, 4.97, 5.631], [0.371, 10.475, 5.458], [6.979, 4.664, 10.251], [3.306, 2.205, 7.831], [3.135, 3.419, 10.581], [5.947, 2.001, 10.751], [0.05, 6.139, 2.787], [5.757, 7.778, 7.826], [2.074, 7.971, 9.081], [8.609, 5.279, 1.648]], "Ti": [[0.372, 2.202, 9.203], [4.824, 10.613, 9.131], [8.563, 8.68, 6.156], [6.056, 2.516, 6.434], [3.345, 3.911, 5.128], [9.915, 2.334, 1.4], [9.035, 10.085, 0.497]]}}, "structure_relaxed_by_dft": {"cubic_cell_side_angstrom": 11.004, "positions_angstrom": {"Al": [[4.279, 6.202, 10.435], [0.38, 2.345, 4.274], [7.128, 0.624, 2.068], [3.762, 8.681, 0.712], [9.506, 2.079, 6.478], [8.276, 5.955, 7.839], [2.216, 3.864, 2.41], [1.682, 8.256, 4.192], [4.12, 6.401, 2.845]], "B": [[2.295, 10.449, 7.661], [1.025, 9.625, 1.37], [6.418, 9.069, 1.748]], "O": [[9.603, 9.204, 8.23], [10.623, 2.633, 10.732], [7.144, 3.037, 10.46], [7.411, 9.925, 5.952], [1.293, 9.954, 4.235], [8.07, 7.597, 4.745], [9.128, 0.572, 7.323], [8.884, 5.387, 6.331], [7.267, 8.165, 2.336], [4.187, 9.988, 10.538], [0.555, 8.228, 9.67], [5.183, 9.519, 4.69], [9.173, 8.46, 10.713], [2.076, 6.688, 8.101], [3.41, 7.702, 4.001], [0.509, 5.226, 6.563], [2.351, 2.645, 9.136], [7.801, 2.585, 6.271], [2.562, 9.301, 8.315], [10.448, 2.807, 7.841], [3.1, 4.923, 10.151], [4.131, 6.906, 1.212], [6.154, 0.73, 9.751], [5.988, 1.628, 1.337], [0.894, 7.502, 2.871], [7.519, 5.63, 2.814], [9.021, 3.761, 1.993], [5.571, 0.813, 5.908], [5.657, 9.4, 8.129], [1.419, 7.6, 5.762], [6.955, 0.223, 3.71], [4.482, 2.523, 10.431], [1.359, 10.633, 6.734], [7.173, 10.075, 1.104], [10.791, 0.992, 5.262], [8.927, 10.991, 10.007], [8.803, 0.853, 1.562], [9.616, 6.632, 8.715], [1.986, 3.031, 4.001], [10.128, 9.421, 5.633], [5.159, 6.952, 9.029], [8.141, 5.388, 0.11], [3.008, 5.447, 5.928], [0.905, 4.926, 2.187], [3.237, 0.488, 7.994], [0.105, 1.996, 2.604], [2.46, 3.019, 0.928], [10.83, 10.008, 1.238], [5.107, 9.133, 1.825], [2.635, 2.695, 6.451], [4.883, 7.562, 6.427], [7.232, 4.911, 8.677], [7.345, 7.491, 7.433], [3.031, 7.682, 10.318], [10.242, 3.347, 5.231], [5.617, 6.895, 3.939], [2.258, 9.382, 1.421], [3.543, 4.806, 3.212], [5.108, 3.548, 5.236], [4.861, 2.551, 7.874], [9.788, 6.373, 1.797], [5.6, 5.126, 10.889], [0.193, 0.415, 9.003], [10.45, 5.76, 4.227]], "Si": [[6.281, 10.675, 5.031], [1.742, 6.268, 6.582], [9.709, 10.834, 8.575], [9.98, 8.015, 9.366], [4.761, 7.999, 4.902], [7.235, 7.047, 3.488], [10.231, 4.965, 5.605], [0.368, 10.464, 5.444], [6.966, 4.652, 10.24], [3.303, 2.177, 7.798], [3.149, 3.397, 10.544], [5.959, 1.991, 10.782], [0.061, 6.14, 2.767], [5.742, 7.796, 7.837], [2.043, 7.947, 9.09], [8.606, 5.284, 1.63]], "Ti": [[0.374, 2.233, 9.176], [4.854, 10.665, 9.126], [8.567, 8.653, 6.17], [6.052, 2.503, 6.401], [3.346, 3.894, 5.103], [9.904, 2.332, 1.385], [9.009, 10.071, 0.507]]}}, "run_times": ["melt and quench on the learned potential PET-MAD-S 1.6 (with VASP's single points, to correct its pressure), 6 runs (99 to 102 atoms): 6,789 to 8,292 s each on 4 vCPUs (AMD EPYC).", "r²SCAN+rVV10 relaxation in VASP, 6 runs (99 to 102 atoms): 540 to 2,110 s each on 16 vCPUs (AMD EPYC).", "r²SCAN response to a field in VASP, 4 runs (99 to 102 atoms): 1,125 to 2,025 s each on 16 vCPUs (AMD EPYC, Intel Xeon).", "r²SCAN response to a field in VASP (again, by damped steps, as the Born charges had missed their sum rule) (99 atoms): 1,658 s on 16 vCPUs (AMD EPYC).", "r²SCAN+rVV10 force constants in VASP, 4 runs (99 to 102 atoms): 572 to 736 s each on 16 vCPUs (AMD EPYC, Intel Xeon).", "r²SCAN+rVV10 elastic constants in VASP, 5 runs (99 to 102 atoms): 858 to 1,078 s each on 16 vCPUs (AMD EPYC, Intel Xeon).", "HSE06 levels in VASP, 4 runs (99 to 102 atoms): 143 to 171 s each on 16 vCPUs (AMD EPYC, Intel Xeon).", "r²SCAN optical spectrum in VASP, 4 runs (99 to 102 atoms): 467 to 675 s each on 16 vCPUs (AMD EPYC, Intel Xeon).", "r²SCAN+rVV10 elastic constants in VASP, with no result: 1,129 s on 16 vCPUs (AMD EPYC)."]}